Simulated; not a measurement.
{"formula": "K2PuBr4Cl2", "space_group": "C2/m", "property": "orbital make-up of the electronic states", "method": {"name": "r²SCAN+U (U = 1 eV on Pu), with Löwdin's projections of the states", "program": "dft", "known_error": "We haven't tested it with a U on an f shell, and without a U another choice of orbitals often changes a share by 10 to 60% of itself, and typically moves a centre by 0.1 eV, or by 0.3 for an early metal's d and 0.7 for a metal's p."}, "notes": ["The DFT code projects the states on free atoms' orbitals, made orthogonal by Löwdin's method, and our own script averages over energy, so counts and shares are approximate.", "A shell's centre is the mean energy of the middle 80% of its filled states, over all its element's atoms, and its marks are the means around their 10% and 90% points. Its count includes its share of the bonds, so a formally empty shell has one too.", "Energies are from the valence-band top, and states are counted down to −12 eV, or −17 for K 3p, Pu 6d, Br 4p and Cl 3p. A shell may have gaps between its marks, so its centre is a mean and needn't be a level. Weight in a distant band can pull a mark far out, and the centre too.", "The U lowers the filled states of the shell that it acts on and raises the empty ones, so these figures depend on its size.", "In reality the 5f states of Pu are much changed by spin–orbit coupling and by correlation, which are left out, so their figures are only a rough guide.", "The shares of the highest filled and the lowest empty state are means over any states that are degenerate with them. Those within 0.3 eV can differ, since a flatter band nearby can outweigh that state.", "The rest of the states lies in shells that aren't named, such as most elements' outer s, or in no orbital, as between the atoms. Most metals' empty p shells aren't projected on, so their neighbours' counts and shares take in part of that weight.", "The d shell of Pu is wide enough to take in part of the neighbours' states, so its weight in the filled states can be too high.", "These states are calculated without spin–orbit coupling, which would split Br 4p.", "The remaining notes are on the crystal's structure and ground state.", "r²SCAN+U can choose the wrong magnetic order, or give one to a crystal that really has none."], "caution": "The crystal's structure or ground state is in some doubt; see the notes after the results.", "structure": {"cell": {"a": 13.025, "b": 7.58, "c": 7.803, "beta": 127.18}, "sites": [["K", "4i", 0.2457, 0, 0.75], ["Pu", "2a", 0, 0, 0], ["Br", "8j", 0.0463, 0.2519, 0.2953], ["Cl", "4i", 0.2395, 0, 0.1458]], "relaxed_in": "r²SCAN+U (U = 1 eV on Pu)", "starting_structure": "a calculated one from the Alexandria database"}, "values": {"filled_shells": {"K 3p": {"electrons_per_atom": 6.0, "centre_eV": -12.1, "lower_mark_eV": -12.2, "upper_mark_eV": -12.0}, "Pu 6d": {"electrons_per_atom": 2.3, "centre_eV": null, "lower_mark_eV": null, "upper_mark_eV": -1.4}, "Pu 5f": {"electrons_per_atom": 4.9, "centre_eV": -1.55, "lower_mark_eV": -2.2, "upper_mark_eV": -0.3}, "Br 4p": {"electrons_per_atom": 5.4, "centre_eV": -1.08, "lower_mark_eV": -2.2, "upper_mark_eV": -0.3}, "Cl 3p": {"electrons_per_atom": 5.4, "centre_eV": -1.64, "lower_mark_eV": -2.6, "upper_mark_eV": -0.5}}, "shares_within_0.3_eV_of_the_valence_band_top_percent": {"Br 4p": 77, "Pu 5f": 15, "Cl 3p": 6, "the rest": 1}, "shares_within_0.3_eV_of_the_conduction_band_bottom_percent": {"Pu 5f": 82, "Br 4p": 11, "Cl 3p": 5, "the rest": 1}, "shares_of_the_highest_filled_state_percent": {"Br 4p": 99}, "shares_of_the_lowest_empty_state_percent": {"Pu 5f": 91, "Br 4p": 6, "Cl 3p": 2, "the rest": 1}}, "ground_state": {"method": "r²SCAN+U", "program": "dft", "energy_above_hull_meV_per_atom": 20, "magnetic_order": "antiferromagnetic"}, "notes_on_the_results": {"notes": ["Part of Pu 6d lies far down, among the s bands, which pull its lower mark down to −13.6 eV, and can pull its centre too, which comes out at −4.23 eV, so neither is given as a value.", "The highest energy at which K 3p holds most of the states is −11.98 eV, and the next band begins 9.05 eV above that.", "The remaining notes are on the crystal's structure and ground state.", "The ground state's moments on plutonium are the spins alone, without the orbital moments that spin–orbit coupling brings. The real moments on plutonium, and their order, may be quite different, or they may vanish.", "The spins lie 7.5 Å or more apart and hardly couple, so they would be paramagnetic at all but the lowest temperatures.", "The electrons with a U may settle in several states, and this is the lowest that a search found in this cell."]}, "run_times": {"this_property": ["r²SCAN+U single point with density of states (18 atoms, 48 k-points, 320-point k-mesh for the density of states, spin-polarised): 2.8 min on 16 vCPUs (Intel Xeon)."]}}